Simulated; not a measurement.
{"material": "amorphous SiO₂/largely crystalline HfO₂ with an oxide layer of 75% Li and 25% V", "family": "dipole layers between amorphous silica and largely crystalline hafnia", "design": {"dopant": "V", "codopant": "Li", "share": 75}, "added_cations_1e14_per_cm2": {"Li": 5.44, "V": 1.81}, "method": "Learned potentials made this structure. NEP89 quenched the two films, and PET-MAD relaxed them, and then, with every mass set to 25 u, melted the middle of the stack at 5000 K, held it at 3200 K for 4.5 ps, cooled it to 1400 K in 9 ps and then to 100 K, and relaxed it. r²SCAN at 500 eV (PAW, Γ point, dipole correction) then relaxed it for up to 12 steps, towards 0.12 eV/Å. Atoms tagged 0 stayed where the potentials put them, and those tagged 2 moved as one body. The undoped stacks' and crystalline oxides' values were calculated beforehand in the DFT code, with the same PAW files. A threshold shift is the vacuum step of a blank, which is the same stack with a layer of HfO₂, less this stack's.", "check_against_measurements": "This method missed its check: for six elements, differences between mean shifts were 0.32 V off, where 0.25 was allowed and predicting no change gives 0.44. That supports a large change's direction, and not its size. The other quantities are unchecked. No measured shift was compared for Li. No measured shift was compared for V.", "limits": "There is no silicon channel, gate metal or fixed charge, and the layer was put at the interface by hand. The potentials have no explicit long-range electrostatics. PET-MAD's energies favour large dipoles more than r²SCAN's do, so it probably exaggerates differences between layers. The slab's free faces can set its gap. The melt's height is fixed by an assumed volume for each oxide, which the added thickness mostly repeats.", "note": "This is one small glass. Its step scatters from glass to glass by 0.6 to 1.2 V, depending on the layer, so only the mean of many is a prediction. A state's shares are as the DFT code divides it among the atoms, and another division would give other shares.", "zero_of_the_shifts": "The blank only adds HfO₂ to HfO₂, which should shift nothing, yet its vacuum step lies 0.26 ± 0.05 V from that of the stack with no layer, for an unknown cause. So the zero of these shifts is unsure by about that much, and those from the blank were mostly more negative than the measured ones.", "threshold_shift_of_all_cells_V": {"mean": -0.813, "standard_error": 0.087, "cells": 126, "mean_from_the_stack_with_no_layer": -0.547}, "r2SCAN": {"vacuum_step_hafnia_less_silica_eV": -0.624, "slab_gap_eV": 1.832, "highest_filled_state_shares": {"Si": 0.0, "O": 0.96, "Hf": 0.04, "Li": 0.0, "V": 0.0}, "lowest_empty_state_shares": {"Si": 0.01, "O": 0.26, "Hf": 0.02, "Li": 0.0, "V": 0.7}, "threshold_shift_V": -1.07, "largest_force_left_eV_per_angstrom": 0.104, "dopants": {"Li": {"effective_coordination_number": 2.63, "oxygen_bond_angstrom": 1.938, "share_of_its_oxygens_on_Si": 0.82, "share_of_its_oxygens_on_Hf": 0.18}, "V": {"effective_coordination_number": 3.65, "oxygen_bond_angstrom": 1.716, "share_of_its_oxygens_on_Si": 0.38, "share_of_its_oxygens_on_Hf": 0.5}}, "Si_O_Si_bridges": 40, "oxygens_on_one_Si": 16, "O_O_bonds": 0}, "structure_from_the_learned_potentials": {"cell_angstrom": [10.5, 10.5, 28.0], "elements": "Si O O O O O Si O O O O O Si Si O Si O O O Si O O O Si O Si Si Si O O Si Si O Si Si Si O O O Si Si O Si O O Si O O O O O Si O Si O O O O Si O Si O Si O O O O O O O O O O O O O O O Hf Hf O O O O O Hf Hf Hf Hf O O O O O O O Hf O Hf Hf O Hf O Hf Hf O O O O O Hf O O O O O O Hf O O O Hf O O Hf Hf O Hf O O Hf O Hf Hf O Hf O O O O O O Hf Hf O Li O V Li Li O O Li O V O O O Li Li", "tags": "1101111100111111100001001000011101100010000010000010101010100010111001111112221212212121112122112122222122211121121221121211111222122122111222111111111111111111", "positions_angstrom": [[10.369, 2.984, 11.338], [0.586, 7.52, 12.716], [5.498, 1.942, 7.793], [3.687, 4.38, 12.339], [9.486, 2.288, 12.507], [3.608, 8.142, 9.783], [2.571, 6.952, 9.367], [4.056, 0.36, 17.364], [8.62, 5.064, 6.693], [3.021, 6.167, 7.999], [2.293, 8.443, 14.849], [9.693, 4.38, 10.899], [5.075, 8.036, 10.567], [9.953, 1.596, 13.924], [1.698, 4.984, 14.014], [7.888, 5.283, 13.59], [7.142, 3.486, 10.85], [2.45, 4.68, 5.79], [6.457, 4.384, 8.022], [3.416, 8.642, 6.254], [3.221, 0.674, 7.433], [8.108, 5.703, 9.341], [1.993, 8.897, 7.05], [6.089, 3.212, 6.97], [6.144, 10.138, 14.489], [8.752, 9.887, 7.315], [2.376, 6.126, 6.484], [6.188, 8.374, 7.805], [5.011, 3.895, 5.967], [3.676, 0.31, 13.825], [2.322, 3.811, 13.1], [5.248, 0.858, 13.878], [9.232, 0.253, 6.016], [8.06, 4.763, 10.686], [8.442, 7.359, 15.442], [0.744, 7.982, 7.576], [3.233, 3.182, 7.786], [9.786, 8.64, 7.488], [1.101, 7.599, 9.117], [7.53, 5.58, 7.809], [8.826, 3.444, 6.594], [0.48, 1.343, 7.633], [0.002, 1.269, 6.073], [3.533, 9.895, 5.224], [5.057, 6.447, 11.094], [3.462, 3.5, 6.186], [7.404, 2.807, 6.123], [4.726, 8.61, 7.187], [8.807, 0.345, 8.634], [3.287, 2.171, 5.279], [7.84, 5.733, 12.016], [3.953, 1.818, 8.334], [2.66, 2.587, 14.075], [2.821, 0.724, 5.826], [5.722, 1.44, 12.463], [9.991, 2.781, 5.666], [10.373, 2.638, 15.071], [9.069, 2.975, 8.136], [3.683, 5.903, 11.764], [6.768, 6.92, 7.387], [9.789, 1.638, 8.693], [0.836, 6.633, 6.646], [2.291, 1.016, 14.298], [7.237, 9.408, 7.141], [3.946, 1.412, 9.882], [10.455, 1.905, 10.133], [1.341, 3.312, 11.909], [3.229, 7.18, 5.573], [1.272, 0.677, 5.312], [3.283, 6.934, 12.987], [7.56, 8.032, 16.669], [6.165, 8.391, 9.412], [3.528, 5.554, 19.108], [9.544, 6.443, 16.112], [8.934, 2.263, 18.928], [10.025, 5.569, 22.727], [1.968, 5.574, 22.766], [7.536, 3.826, 20.958], [4.784, 4.006, 18.603], [0.82, 0.319, 22.347], [7.377, 6.564, 14.461], [10.062, 3.818, 20.77], [1.969, 9.068, 22.766], [6.03, 8.714, 18.816], [4.769, 5.58, 22.708], [10.396, 10.063, 18.631], [3.4, 9.073, 21.232], [2.705, 2.07, 17.364], [4.486, 7.304, 18.662], [6.893, 0.373, 17.278], [4.771, 2.08, 22.71], [2.093, 0.656, 15.873], [10.062, 7.32, 20.77], [4.811, 7.325, 20.75], [5.334, 2.127, 14.958], [9.537, 0.241, 16.935], [8.653, 5.576, 21.254], [8.836, 8.698, 14.66], [8.652, 2.076, 21.254], [0.82, 7.321, 22.349], [7.538, 7.328, 20.959], [6.061, 0.328, 22.342], [4.77, 9.078, 22.706], [2.768, 9.293, 16.897], [0.821, 3.82, 22.349], [2.282, 0.32, 20.948], [4.81, 3.824, 20.754], [6.056, 5.861, 18.509], [9.441, 4.977, 13.897], [3.922, 7.587, 16.686], [6.062, 3.827, 22.341], [2.2, 9.447, 11.906], [3.362, 8.929, 18.973], [7.21, 5.578, 22.771], [6.23, 2.544, 18.823], [2.284, 3.824, 20.952], [10.025, 9.077, 22.726], [0.135, 4.806, 15.656], [6.54, 4.063, 16.715], [1.972, 2.07, 22.766], [9.136, 3.942, 16.924], [6.062, 7.328, 22.339], [6.897, 4.024, 13.975], [8.594, 0.916, 14.383], [7.843, 10.143, 15.701], [10.12, 2.191, 17.212], [1.645, 5.939, 16.354], [3.401, 2.073, 21.234], [7.212, 2.08, 22.776], [7.534, 0.33, 20.96], [7.588, 7.418, 18.598], [7.21, 9.079, 22.772], [3.4, 5.575, 21.234], [5.585, 0.46, 18.644], [2.281, 7.323, 20.947], [8.652, 9.079, 21.253], [3.616, 2.295, 19.126], [1.052, 8.88, 17.672], [1.048, 1.221, 18.367], [4.809, 0.326, 20.753], [10.03, 2.07, 22.723], [10.06, 0.317, 20.767], [3.02, 6.436, 15.194], [7.855, 3.875, 18.442], [8.539, 5.649, 19.123], [6.322, 8.67, 13.256], [4.031, 3.482, 16.838], [1.966, 8.297, 13.04], [7.381, 2.436, 12.502], [5.205, 0.306, 11.101], [4.624, 5.15, 14.972], [5.294, 9.045, 11.746], [5.367, 2.811, 11.077], [2.508, 5.939, 10.632], [5.643, 3.814, 15.32], [1.237, 3.394, 16.968], [8.773, 8.965, 19.141], [0.836, 0.719, 13.597], [10.292, 5.826, 12.371], [2.623, 0.046, 10.372]]}, "structure_after_r2SCAN": {"cell_angstrom": [10.5, 10.5, 28.0], "elements": "Si O O O O O Si O O O O O Si Si O Si O O O Si O O O Si O Si Si Si O O Si Si O Si Si Si O O O Si Si O Si O O Si O O O O O Si O Si O O O O Si O Si O Si O O O O O O O O O O O O O O O Hf Hf O O O O O Hf Hf Hf Hf O O O O O O O Hf O Hf Hf O Hf O Hf Hf O O O O O Hf O O O O O O Hf O O O Hf O O Hf Hf O Hf O O Hf O Hf Hf O Hf O O O O O O Hf Hf O Li O V Li Li O O Li O V O O O Li Li", "tags": "1101111100111111100001001000011101100010000010000010101010100010111001111112221212212121112122112122222122211121121221121211111222122122111222111111111111111111", "positions_angstrom": [[10.391, 3.1, 11.292], [0.498, 7.663, 12.7], [5.498, 1.942, 7.793], [3.676, 4.534, 12.395], [9.481, 2.477, 12.472], [3.599, 8.194, 9.762], [2.58, 6.984, 9.356], [4.0, 0.656, 17.345], [8.62, 5.064, 6.693], [3.021, 6.167, 7.999], [2.199, 8.682, 14.791], [9.725, 4.498, 10.84], [5.059, 8.141, 10.565], [9.895, 1.798, 13.9], [1.623, 5.184, 13.95], [7.839, 5.468, 13.549], [7.172, 3.59, 10.854], [2.45, 4.68, 5.79], [6.457, 4.384, 8.022], [3.416, 8.642, 6.254], [3.221, 0.674, 7.433], [8.117, 5.764, 9.313], [1.993, 8.897, 7.05], [6.089, 3.212, 6.97], [6.066, 10.35, 14.46], [8.752, 9.887, 7.315], [2.376, 6.126, 6.484], [6.188, 8.374, 7.805], [5.011, 3.895, 5.967], [3.608, 0.532, 13.752], [2.271, 3.989, 13.092], [5.182, 1.07, 13.84], [9.232, 0.253, 6.016], [8.086, 4.862, 10.675], [8.409, 7.628, 15.331], [0.744, 7.982, 7.576], [3.233, 3.182, 7.786], [9.786, 8.64, 7.488], [1.1, 7.604, 9.112], [7.53, 5.58, 7.809], [8.826, 3.444, 6.594], [0.48, 1.343, 7.633], [0.002, 1.269, 6.073], [3.533, 9.895, 5.224], [5.05, 6.58, 11.156], [3.462, 3.5, 6.186], [7.404, 2.807, 6.123], [4.726, 8.61, 7.187], [8.807, 0.345, 8.634], [3.287, 2.171, 5.279], [7.857, 5.88, 11.958], [3.953, 1.818, 8.334], [2.57, 2.79, 14.111], [2.821, 0.724, 5.826], [5.692, 1.621, 12.428], [9.991, 2.781, 5.666], [10.299, 2.844, 15.047], [9.069, 2.975, 8.136], [3.662, 6.047, 11.801], [6.768, 6.92, 7.387], [9.789, 1.638, 8.693], [0.836, 6.633, 6.646], [2.226, 1.209, 14.264], [7.237, 9.408, 7.141], [3.946, 1.436, 9.879], [10.448, 1.97, 10.125], [1.366, 3.425, 11.864], [3.229, 7.18, 5.573], [1.272, 0.677, 5.312], [3.207, 7.123, 12.959], [7.549, 8.295, 16.586], [6.164, 8.419, 9.407], [3.467, 5.867, 19.044], [9.554, 6.746, 15.974], [8.854, 2.559, 18.88], [9.949, 5.891, 22.663], [1.892, 5.897, 22.702], [7.46, 4.149, 20.894], [4.706, 4.313, 18.551], [0.744, 0.642, 22.283], [7.354, 6.786, 14.38], [9.986, 4.141, 20.706], [1.893, 9.391, 22.702], [5.977, 9.01, 18.748], [4.693, 5.903, 22.644], [10.328, 10.354, 18.571], [3.324, 9.396, 21.168], [2.657, 2.355, 17.288], [4.437, 7.597, 18.604], [6.814, 0.655, 17.198], [4.695, 2.402, 22.646], [2.048, 0.87, 15.84], [9.986, 7.643, 20.706], [4.735, 7.648, 20.686], [5.255, 2.354, 14.896], [9.46, 0.525, 16.876], [8.577, 5.899, 21.19], [8.736, 8.971, 14.526], [8.576, 2.399, 21.19], [0.744, 7.644, 22.285], [7.462, 7.651, 20.895], [5.985, 0.651, 22.278], [4.694, 9.4, 22.642], [2.7, 9.57, 16.879], [0.745, 4.143, 22.285], [2.206, 0.643, 20.884], [4.734, 4.146, 20.689], [5.989, 6.142, 18.42], [9.382, 5.137, 13.862], [3.869, 7.881, 16.63], [5.986, 4.15, 22.277], [2.092, 9.601, 11.854], [3.299, 9.221, 18.912], [7.134, 5.901, 22.707], [6.152, 2.84, 18.775], [2.208, 4.146, 20.887], [9.949, 9.399, 22.662], [0.098, 5.068, 15.599], [6.508, 4.304, 16.633], [1.895, 2.392, 22.702], [9.091, 4.248, 16.886], [5.986, 7.651, 22.274], [6.808, 4.245, 13.915], [8.492, 1.17, 14.312], [7.781, 10.395, 15.652], [10.053, 2.479, 17.165], [1.623, 6.172, 16.302], [3.325, 2.396, 21.17], [7.136, 2.402, 22.712], [7.458, 0.652, 20.896], [7.543, 7.725, 18.535], [7.133, 9.402, 22.708], [3.324, 5.898, 21.17], [5.545, 0.751, 18.594], [2.205, 7.646, 20.883], [8.576, 9.402, 21.188], [3.491, 2.652, 19.058], [0.978, 9.155, 17.632], [0.987, 1.494, 18.288], [4.733, 0.649, 20.689], [9.953, 2.393, 22.658], [9.984, 0.639, 20.703], [2.993, 6.709, 15.172], [7.794, 4.18, 18.393], [8.462, 5.962, 19.06], [6.385, 8.944, 13.181], [4.011, 3.75, 16.753], [1.864, 8.472, 13.007], [7.371, 2.588, 12.55], [5.255, 0.473, 11.05], [4.595, 5.434, 14.934], [5.27, 9.212, 11.693], [5.38, 3.003, 11.12], [2.526, 6.0, 10.635], [5.551, 4.05, 15.288], [1.176, 3.659, 16.898], [8.696, 9.282, 19.073], [0.767, 0.9, 13.584], [10.223, 5.976, 12.335], [2.678, 0.076, 10.367]]}, "run_times": ["melt and quench of 2 cells with the learned potential PET-MAD, 64 runs (160 atoms): 2,052 to 5,844 s each on 4 vCPUs (AMD EPYC, Intel Xeon).", "r²SCAN relaxation, 127 runs (160 atoms): 99 to 671 s each on 16 vCPUs (AMD EPYC, Intel Xeon).", "HSE06 single point, 4 runs (160 atoms): 463 to 882 s each on 16 vCPUs (AMD EPYC, Intel Xeon)."]}